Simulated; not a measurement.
{"formula": "BaAg2Zn3", "space_group": "C2/m", "property": "plasma frequency and Fermi velocity", "method": {"name": "r²SCAN", "program": "The DFT code and BoltzTraP2 26.3.1", "known_error": "In our tests on 28 metals, its plasma frequencies missed the measured ones by 13% in the median and were mostly too high, most of all in the magnets Fe and FeSn, at 1.7 and 2.6 times the measured."}, "notes": ["BoltzTraP2 interpolated the bands from 1690 irreducible k-points. The sums over the Fermi surface are at 300 K, without spin–orbit coupling. The plasma frequency is Drude's, unscreened. All electrons are taken to have one mean free path λ, which isn't calculated. Correlations that make electrons heavier are left out."], "values": {"plasma_frequency_eV": 4.11, "rms_fermi_velocity_1e5_m_per_s": 5.91, "resistivity_times_mean_free_path_1e-16_ohm_m2": 19.1, "lowest_plasma_frequency_eV": 2.11, "highest_plasma_frequency_eV": 5.05, "resistivity_times_mean_free_path_along_best_axis_1e-16_ohm_m2": 13.3, "resistivity_times_mean_free_path_along_worst_axis_1e-16_ohm_m2": 51.7}, "structure": {"cell": {"a": 16.606, "b": 4.493, "c": 7.882, "beta": 114.85}, "sites": [["Ba", "4i", 0.1521, 0, 0.0853], ["Ag", "4i", 0.1693, 0, 0.6239], ["Ag", "4i", 0.4783, 0, 0.8055], ["Zn", "4i", 0.0042, 0, 0.3457], ["Zn", "4i", 0.3076, 0, 0.54], ["Zn", "4i", 0.4135, 0, 0.3679]], "relaxed_in": "r²SCAN", "starting_structure": "a calculated one from the Alexandria database"}, "ground_state": {"method": "r²SCAN", "program": "dft", "energy_above_hull_meV_per_atom": 83, "magnetic_order": "none"}, "notes_on_the_results": {"notes": ["The plasma frequency is 5.05 eV along b, 4.55 at 3° from a and 2.11 at 3° from the normal to the ab plane, with a root mean square of 4.11. On their own k-mesh, these sums have 0.41 states per eV and atom at the Fermi level.", "The resistivity times λ is 13.3 × 10⁻¹⁶ Ω m² along b, 16.0 at 4° from a and 51.7 at 4° from the normal to the ab plane, with a harmonic mean of 19.1.", "The remaining notes are on the crystal's structure and ground state.", "Another structure of this formula, one from Alexandria in space group Cmcm, lies 49 meV per atom below the crystal."]}, "run_times": {"this_property": ["r²SCAN single point with band energies, 8 runs (12 atoms, 200 k-points): from 11 s (bands at 85 k-points) to 23 s (bands at 845 k-points) on 16 vCPUs (AMD EPYC), summing to 2.5 min.", "BoltzTraP2, band interpolation and Boltzmann transport, 4 runs (12 atoms): from 7 s (6 bands, 85 irreducible k-points) to 24 s (7 bands, 1,690 irreducible k-points) on 4 vCPUs (AMD EPYC), summing to 52 s.", "Together these used 43 vCPU-minutes."]}}